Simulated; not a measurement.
{"formula": "BiMnO3", "space_group": "C2/c", "property": "pair of antisites", "of": {"defect": "Bi and Mn on each other's sites", "charge": 0}, "method": {"name": "r²SCAN+U (U = 1.7 eV on Mn) supercell, relaxed in a fixed cell", "program": "dft", "known_error": "It wasn't checked against measurement; in our tests larger cells changed it by up to 0.52 eV, and may change it by more where the two atoms aren't neighbours or leave their sites."}, "notes": ["Two nearby atoms of unlike elements, from among Bi and Mn, were exchanged in a ferromagnetic supercell of 80 atoms that repeats every 11.1 Å, and all atoms were relaxed in the fixed cell.", "Only the neutral defect was calculated, though in a crystal with a gap a charged one may cost less.", "An element's sites are numbered in the order in which the structure lists them.", "The values leave out spin–orbit coupling.", "The remaining notes are on the crystal's structure and ground state.", "In our tests on oxides, the gap in r²SCAN with a U missed measured ones by 0.5 eV on average, and was about as often too wide as too narrow.", "r²SCAN+U can choose the wrong magnetic order, or give one to a crystal that really has none."], "caution": "Some of these results are doubtful; see the notes after them.", "values": {"energy_to_exchange_two_nearby_atoms_eV": 2.21}, "structure": {"cell": {"a": 9.582, "b": 5.634, "c": 9.891, "beta": 110.74}, "sites": [["Bi", "8f", 0.1366, 0.2163, 0.626], ["Mn", "4c", 0.25, 0.25, 0], ["Mn", "4e", 0, 0.2131, 0.25], ["O", "8f", 0.0981, 0.173, 0.0813], ["O", "8f", 0.1465, 0.4323, 0.3685], ["O", "8f", 0.147, 0.0455, 0.8358]], "relaxed_in": "r²SCAN+U (U = 1.7 eV on Mn)", "starting_structure": "a calculated one from the Materials Project"}, "ground_state": {"method": "r²SCAN+U", "program": "dft", "energy_above_hull_meV_per_atom": 23, "magnetic_order": "ferromagnetic"}, "notes_on_the_results": {"notes": ["The cheapest pair is Bi–Mn2 (3.48 Å), whose exchange takes 2.21 eV.", "The mean distance to the atoms that were nearest to each site goes from 2.30 to 2.17 Å with Mn on Bi's site (4 O) and from 1.96 to 2.28 Å with Bi on Mn2's site (4 O). The distances that shorten by 0.4 Å or more, to under 3.6 Å, are 1 Mn–O from 2.85 to 2.27 Å, 1 Bi–O from 2.85 to 2.37 Å, 2 Bi–O from 3.03 to 2.57 Å, 1 Mn–O from 4.16 to 3.49 Å, 2 O–O from 2.96 to 2.53 Å, 1 O–O from 3.36 to 2.74 Å and 1 more, which may include new bonds. One O atom moves by 0.8 Å.", "The exchanged atoms' moments: Mn +4.2 μB, against +3.4 on its own site. Each is counted in a sphere whose size follows the atom's shortest bond, so part of a change can come from that. The crystal's gap in r²SCAN+U is 0.31 eV, and the swap leaves no level deep in it, and no free electrons or holes.", "With a U, electrons can settle in several states. Those beside the swap weren't fully searched, and no start moved an electron between atoms, so a lower state may have been missed.", "One Mn lies 6.2 Å away, about as far as the supercell reaches, yet its bond to one O, which is 5.7 Å from the defect, goes from 2.00 to 2.19 Å. So the distortion may be that of the defect and its copies together, and a lone one's may differ. A learned potential (PET-OMat) gave DFT its first guesses, and found no other low minimum by pushing the atoms around this pair, leaving aside any in which it goes back. Also relaxed: Bi–Mn2 (3.28 Å), 0.05 eV higher; Bi–Mn2 (3.19 Å), 0.09 eV higher; Bi–Mn1 (3.57 Å), 0.19 eV higher; Bi–Mn1 (3.26 Å), 0.27 eV higher; Bi–Mn1 (3.47 Å), 0.27 eV higher."]}, "run_times": {"this_property": ["The learned potential PET-OMat, relaxations of a supercell with an antisite pair (80 atoms, 6 defect positions): 1.7 min on 16 vCPUs (AMD EPYC).", "r²SCAN+U relaxation in a fixed cell, 10 runs (80 atoms, 2×2×2 k-mesh, spin-polarised): from 2.5 min (5 steps) to 8.5 min (13 steps) on 16 vCPUs (Intel Xeon), summing to 39 min.", "r²SCAN+U single point, 14 runs (80 atoms, spin-polarised): from 44 s (2×2×2 k-mesh) to 9.9 min (48 k-points) on 16 vCPUs, summing to 44 min.", "r²SCAN+U single point (20 atoms, 32 k-points, spin-polarised): 14 s on 4 vCPUs (AMD EPYC 9R45).", "r²SCAN+U single point (20 atoms, 192 k-points, spin-polarised): 14 s on 16 vCPUs (AMD EPYC).", "Together these used 23 vCPU-hours.", "Its runs, timed or not, include those on the perfect crystal."]}}